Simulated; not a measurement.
{"compound": "Ca(C2H12B2N)2(dme)", "formula": "C8H34B4CaN2O2", "g_per_mol": 273.7, "ligands_with_charges_guessed_from_their_bond_lengths": {"C2H12B2N": "[BH3-][N+]([BH3-])(C)C, bound by 2 B and 4 H", "dme": "COCCOC, bound by 2 O"}, "crystal": "The start is a measured structure (at 193 K, Dunbar and Girolami, 2014, doi:10.1021/ic402237b; COD 4337168). As it's used here, it's in P-1 and is made of molecules, with 4 C8H34B4CaN2O2 in a primitive cell.", "method": "Plane-wave PAW DFT in VASP 6.6.1, at 520 eV, without spin–orbit coupling. rev-vdW-DF2 relaxed the crystal, with its cell and in its starting symmetry unless a mode at Γ proved clearly unstable, and the free molecule. r²SCAN-D4, r²SCAN+rVV10 and, in all but the dearest crystals, PBE0-D4 are single points on those structures. The compound is taken to stay this crystal and to evaporate whole: melting, other crystal forms, the loss of a ligand and decomposition weren't calculated, so a value doesn't show that it can be sublimed. Each molecule is in a cube that keeps it over 9 Å from its images, with a dipole correction. The crystal's k-mesh is 2×2×1 for its energies, in a primitive cell of 9.4×14.1×14.7 Å, and repeats over at least 10.5 Å for its relaxation. PBE0's exact exchange is cut off at 7 Å in both phases. No larger or smaller molecule was tried in the vapour. Its vibrations weren't calculated, so it has no vapour pressure, and the crystal's stability is untested.", "known_errors": ["In a check against measurements, rev-vdW-DF2 met our marks for enthalpies and temperatures, but missed our mark for changes between like compounds. They're mostly halides, carbonyls, cyclopentadienyls and β-diketonates, with no amide or alkoxide. Some vibrations, single points and gases' shapes were redone after its first scores.", "On 69 measured crystals the enthalpy's mean error was 13% in rev-vdW-DF2, 13% in r²SCAN-D4, 19% in r²SCAN+rVV10 and 11% in PBE0-D4, with biases of +8%, +3%, +17% and +3%. Part of that is the measurements', as two of one compound differ by 13% on average, in the 39 that have several. In rev-vdW-DF2 the change between 92 like pairs was off by 14 kJ/mol (81% of its mean size), with the right sign in 40 of the 53 changes of 10 kJ/mol or more.", "On 29, the kelvins at which a measured pressure is reached were off by 8%, 12%, 8% and 12%, in that order of methods, and the pressures by a mean 1.0, 1.6, 1.0 and 1.7 powers of ten. For the 16 metal-organics, hypothetical packings included, log10 of the calculated pressure over the measured one averaged +1.2, +1.9, +0.1 and +2.4, and 9 M(acac)3's entropies of sublimation were 12 to 20% too high, which r²SCAN+rVV10's high enthalpies offset.", "Hypothetical packings were off by 24% in 25 enthalpies and 15% in 6 temperatures, in rev-vdW-DF2. The worst temperature, ZrBr4's, was off by -44%.", "A second DFT program, our DFT code, repeated 44 early crystals' static energies on the same structures. It differed by a mean 1.5% in r²SCAN+rVV10, but was always lower in rev-vdW-DF2: by 4 to 7% for compounds with carbon, and by up to 18% for halides.", "In small crystals, 680 eV (six tested) or finer grids (five) moved the static energies by 0.6% at most. Another 3 Å on the least vacuum and the mesh's least repeat (eleven) moved them by up to 0.3%, or 2% in SbI3. A larger cell for the vibrations moved six crystals' entropies by up to 1.6%, and their lowest optical modes by up to 7%, but in 39 whose first cell had forces of over 0.04 eV/Å it moved the entropy by up to 6%, and in 17 of those a low mode by 10 to 58%. ", "For a random 30 early molecules of over 35 atoms, a longer search of the gas's shapes, from another seed, gained at most 0.6 kJ/mol (0.3% of the static energy). "], "spin": {"net_unpaired_electrons": "0", "about": "No other spin of the crystal's own molecule was calculated."}, "sublimation": [{"change": "Ca(C2H12B2N)2(dme), crystal → Ca(C2H12B2N)2(dme), gas", "static_energy_kJ_per_mol": {"rev-vdW-DF2": 127.2, "r²SCAN-D4": 107.6, "r²SCAN+rVV10": 122.8, "PBE0-D4": 106.1, "range": "21.1 kJ/mol, 18% of their mean size"}, "enthalpy_at_298_K_kJ_per_mol_guessed_as_2RT_less": {"rev-vdW-DF2": 122.2, "r²SCAN-D4": 102.6, "r²SCAN+rVV10": 117.9, "PBE0-D4": 101.2, "range": "21.0 kJ/mol, 19% of their mean size"}}], "parts_of_the_first_static_energy_kJ_per_mol": {"parting_the_rigid_molecules_in_rev-vdW-DF2": 135.4, "their_relaxing_in_the_gas_in_rev-vdW-DF2": -8.2, "the_D4_term_of_r²SCAN-D4": 60.6, "the_D4_term_of_PBE0-D4": 95.0}, "in_rev-vdW-DF2": {"mean_bonds_Å": {"measured": {"Ca–O": 2.383, "Ca–B": 2.792}, "relaxed_crystal": {"Ca–O": 2.399, "Ca–B": 2.762}, "gas": {"Ca–O": 2.448, "Ca–B": 2.733}}, "crystal": {"density_g_per_cm3": 0.99, "short_contacts_between_molecules_Å": {"B···H": 2.69, "H···H": 2.11, "O···H": 2.47}, "space_group": "P-1", "hall_symbol": "-P 1", "cell_Å_and_degrees": [9.369, 14.101, 14.721, 89.755, 76.412, 76.53], "fractional_sites": "Ca 0.0327 0.2454 0.8426; Ca 0.9556 0.7491 0.6809; O 0.1777 0.0847 0.8593; O 0.0158 0.1356 0.7241; O 0.9178 0.6265 0.7892; O 0.8323 0.6360 0.6248; N 0.3022 0.3632 0.7644; N 0.6936 0.2963 0.9919; N 0.6855 0.9541 0.7216; N 0.3210 0.7236 0.5793; C 0.2069 0.0559 0.9486; C 0.9906 0.1677 0.6348; C 0.1343 0.0107 0.8114; C 0.1264 0.0437 0.7148; C 0.2807 0.4659 0.7370; C 0.4671 0.3201 0.7499; C 0.5627 0.2538 0.9914; C 0.6503 0.3681 0.0733; C 0.9127 0.6451 0.8863; C 0.8607 0.6198 0.5250; C 0.8059 0.5757 0.7772; C 0.8397 0.5473 0.6745; C 0.5280 0.9628 0.7138; C 0.6983 0.0519 0.7505; C 0.4600 0.6455 0.5754; C 0.3656 0.8063 0.5258; B 0.2355 0.3041 0.6999; B 0.2218 0.3606 0.8721; B 0.7358 0.3512 0.8985; B 0.8333 0.2116 0.0021; B 0.7211 0.8793 0.7995; B 0.7978 0.9190 0.6220; B 0.2447 0.7603 0.6859; B 0.2075 0.6829 0.5335; H 0.1036 0.0440 0.9966; H 0.2428 0.1157 0.9774; H 0.2973 0.9882 0.9394; H 0.9039 0.2368 0.6481; H 0.9504 0.1126 0.6010; H 0.0963 0.1786 0.5889; H 0.0234 0.0008 0.8515; H 0.2182 0.9404 0.8064; H 0.2370 0.0536 0.6743; H 0.0917 0.9889 0.6770; H 0.3353 0.5064 0.7770; H 0.1595 0.5009 0.7516; H 0.3305 0.4673 0.6615; H 0.5250 0.3240 0.6761; H 0.4841 0.2434 0.7683; H 0.5142 0.3599 0.7952; H 0.5947 0.1996 0.9322; H 0.4659 0.3117 0.9829; H 0.5320 0.2174 0.0571; H 0.5509 0.4257 0.0679; H 0.7448 0.4021 0.0726; H 0.6257 0.3304 0.1389; H 0.2984 0.3070 0.6180; H 0.2726 0.4075 0.9205; H 0.6291 0.4165 0.8903; H 0.8029 0.1709 0.0747; H 0.2571 0.2187 0.7227; H 0.0977 0.3415 0.7126; H 0.0851 0.3961 0.8822; H 0.2445 0.2741 0.8935; H 0.8424 0.3867 0.9039; H 0.7738 0.2912 0.8307; H 0.8659 0.1534 0.9336; H 0.9407 0.2486 0.0027; H 0.8008 0.6902 0.9225; H 0.0004 0.6846 0.8877; H 0.9362 0.5756 0.9208; H 0.9824 0.5902 0.4946; H 0.8228 0.6907 0.4966; H 0.7955 0.5693 0.5083; H 0.6918 0.6247 0.8014; H 0.8129 0.5102 0.8187; H 0.9540 0.4984 0.6513; H 0.7557 0.5094 0.6602; H 0.4489 0.9925 0.7808; H 0.5136 0.8903 0.6969; H 0.5047 0.0122 0.6580; H 0.6758 0.1039 0.6966; H 0.8126 0.0474 0.7596; H 0.6161 0.0774 0.8177; H 0.5149 0.6200 0.5021; H 0.4292 0.5843 0.6152; H 0.5383 0.6743 0.6068; H 0.4439 0.8347 0.5576; H 0.2641 0.8647 0.5275; H 0.4223 0.7814 0.4527; H 0.6360 0.9083 0.8756; H 0.7696 0.9772 0.5633; H 0.3364 0.7837 0.7224; H 0.2694 0.6478 0.4542; H 0.7039 0.7998 0.7753; H 0.8541 0.8722 0.8037; H 0.9284 0.9119 0.6295; H 0.7813 0.8384 0.5996; H 0.1400 0.8322 0.6862; H 0.1956 0.6941 0.7277; H 0.1615 0.6205 0.5840; H 0.1007 0.7523 0.5298"}, "gas": {"Ca(C2H12B2N)2(dme)": {"search": "The learned potential OrbMol-v2 relaxed 16 shaken starts, with any groups turned, and no other isomer tried. DFT relaxed the shape that it has in the crystal's start, and the potential's lowest. They ended within 0.3 kJ/mol.", "ligand_atoms_at_bonding_distance": "Ca has 4 B and 8 H and 2 O", "dipole_D": 5.93, "structure_Å": "Ca -0.017 -0.125 0.110; O -1.017 1.919 -0.793; O 1.387 0.860 -1.638; N -1.999 -2.467 -1.077; N 1.731 0.458 2.835; C -1.870 2.699 0.063; C 2.228 -0.013 -2.413; C -0.086 2.727 -1.528; C 0.692 1.818 -2.448; C -1.905 -3.903 -0.708; C -3.117 -2.296 -2.039; C 2.978 1.256 2.949; C 1.377 -0.065 4.179; B -0.640 -2.013 -1.772; B -2.303 -1.610 0.237; B 1.986 -0.773 1.847; B 0.558 1.399 2.309; H -1.272 3.235 0.819; H -2.549 1.994 0.557; H -2.451 3.415 -0.541; H 2.723 -0.685 -1.702; H 2.984 0.581 -2.954; H 1.623 -0.600 -3.124; H 0.590 3.247 -0.823; H -0.634 3.480 -2.125; H 0.014 1.291 -3.147; H 1.419 2.414 -3.031; H -2.844 -4.226 -0.233; H -1.079 -4.034 0.002; H -1.710 -4.506 -1.608; H -3.191 -1.235 -2.310; H -4.060 -2.616 -1.572; H -2.923 -2.889 -2.946; H 3.245 1.640 1.956; H 3.794 0.617 3.320; H 2.818 2.102 3.634; H 2.186 -0.710 4.552; H 0.454 -0.654 4.099; H 1.213 0.774 4.873; H -0.423 -2.666 -2.776; H -3.356 -1.954 0.737; H 2.901 -1.463 2.252; H 0.379 2.337 3.064; H -0.755 -0.816 -2.057; H 0.283 -2.177 -0.963; H -1.376 -1.796 1.031; H -2.359 -0.419 -0.095; H 0.946 -1.436 1.796; H 2.262 -0.310 0.733; H 0.887 1.806 1.191; H -0.477 0.722 2.235"}}}, "run_times": ["r²SCAN single point on a molecule, to choose its spin, in VASP (51 atoms): 84 s on 16 vCPUs (AMD EPYC).", "rev-vdW-DF2 relaxation of a crystal and its cell in VASP (204 atoms): 774 s on 32 vCPUs (AMD EPYC).", "single points on a crystal, up to r²SCAN+rVV10, in VASP (204 atoms): 875 s on 32 vCPUs (AMD EPYC).", "single points on a crystal, up to PBE0, in VASP (204 atoms): 6,688 s on 32 vCPUs (AMD EPYC).", "rev-vdW-DF2 single point on a molecule in its crystal's shape, in VASP, 2 runs (51 atoms): 153 to 177 s each on 16 vCPUs (AMD EPYC).", "a search of a molecule's shapes, with the learned potential OrbMol-v2 (51 atoms): 44 s on 8 vCPUs (Intel Xeon).", "rev-vdW-DF2 relaxation of a molecule in VASP, 2 runs (51 atoms): 420 to 628 s each on 16 vCPUs (AMD EPYC).", "single points on a molecule, up to r²SCAN+rVV10, in VASP (51 atoms): 630 s on 16 vCPUs (AMD EPYC).", "single points on a molecule, up to PBE0, in VASP (51 atoms): 242 s on 16 vCPUs (AMD EPYC)."]}